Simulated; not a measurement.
{"formula": "In5Ga2", "space_group": "P4/mbm", "property": "electric field gradients and quadrupole couplings", "method": {"name": "r²SCAN", "program": "dft", "known_error": "In our tests on 74 crystals, 83 quadrupole couplings of various elements lay typically 10% from the measured ones, and within 25% four times in five, though small ones can be far off."}, "notes": ["The gradients are for atoms at rest. Vzz is the tensor's principal value of largest size. A coupling is the size of eQVzz/h, for the isotope's tabulated quadrupole moment Q (Stone, IAEA, INDC(NDS)-0833, 2021). A site's number counts its element's sites in the structure's order.", "Spin–orbit coupling is left out, which can move the gradients at and beside In. In our tests it moved some heavy elements' by next to nothing, and Bi's in Bi₂Se₃ by over half."], "caution": "Some of these results are doubtful; see the notes after them.", "values": {"sites": {"In1": {"Vzz_1e21_V_per_m2": 2.11, "asymmetry": 0.72, "isotope": "115In", "quadrupole_coupling_size_MHz": 39.3, "highest_NQR_line_MHz": 6.26}, "In2": {"Vzz_1e21_V_per_m2": 1.56, "asymmetry": 0.21, "isotope": "115In", "quadrupole_coupling_size_MHz": 29.1, "highest_NQR_line_MHz": 4.84}, "Ga": {"Vzz_1e21_V_per_m2": -2.02, "asymmetry": 0.54, "Vzz_axis": "at right angles to c", "isotope": "69Ga", "quadrupole_coupling_size_MHz": 8.37, "highest_NQR_line_MHz": 4.38}}}, "structure": {"cell": {"a": 10.451, "c": 3.148}, "sites": [["In", "2c", 0, 0.5, 0.5], ["In", "8j", 0.0691, 0.2024, 0.5], ["Ga", "4g", 0.1783, 0.6783, 0]], "relaxed_in": "r²SCAN", "starting_structure": "a calculated one from the Open Quantum Materials Database"}, "ground_state": {"method": "r²SCAN", "program": "dft", "energy_above_hull_meV_per_atom": 67, "magnetic_order": "none"}, "notes_on_the_results": {"notes": ["By Löwdin's projections, Ga's p orbital along the axis of Vzz holds 0.63 electrons, and the two across it 0.57 each on average. These counts move charge from anions to cations, so they compare only between sites with like neighbours, and to about 0.03 electron. In our tests an imbalance of under 0.2 electron followed the gradient poorly.", "At In1 and In2, a coarser mesh of k-points may change the gradient by up to a quarter, or by 0.04 × 10²¹ V/m² where it is small.", "The remaining notes are on the crystal's structure and ground state.", "Another structure of this formula, one from Alexandria in space group P-1, lies 19 meV per atom below the crystal."]}, "run_times": {"this_property": ["r²SCAN single point with electric field gradients (14 atoms, 550 k-points): 17 s on 16 vCPUs (Intel Xeon).", "r²SCAN single point with electric field gradients (14 atoms, 256 k-points): 28 s on 4 vCPUs (Intel Xeon).", "r²SCAN single point (14 atoms, 256 k-points): 61 s on 4 vCPUs (Intel Xeon).", "Together these used 10 vCPU-minutes."]}}